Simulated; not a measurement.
{"formula": "Ba2MgRhO6", "space_group": "Fm-3m", "property": "magnetic ordering temperature, exchange couplings and magnons", "method": {"name": "r²SCAN linear response, with a classical Monte Carlo", "program": "The DFT code and UppASD 6.0.2", "known_error": "On insulators it came within a fifth of the measured ordering temperature for 10 of 16 in our first test, but within a quarter for only 3 of 11 in a second, where it gave 0.5 to 5 times the measured one."}, "notes": ["These values belong to the calculated collinear order, which may well not be the real one, and another order would have others.", "The spins are turned slightly, with all the electrons free to relax, and the energy is mapped on E = −Σ J e·e over pairs of unit vectors, so a positive J favours parallel spins.", "The response is on a k-mesh of 108 points, with 212 empty bands and a smearing of 0.05 eV.", "The model leaves out anisotropy, which can hold a collinear order against a small gain.", "The Curie–Weiss temperature is much rougher than an ordering temperature, and can have the wrong sign where couplings compete.", "A coupling's neighbours are the number of such pairs that an atom of its first site has, on average.", "With the same couplings, quantum spins S would have mean-field and Curie–Weiss temperatures (S + 1)/S times as large as these classical ones.", "The remaining notes are on the crystal's structure and ground state.", "r²SCAN can choose the wrong magnetic order, or give one to a crystal that really has none."], "caution": "Some of these results are doubtful; see the notes after them.", "values": {"neel_temperature_K": null, "mean_field_temperature_K": null, "curie_weiss_temperature_K": -243, "model_keeps_the_order": false, "magnon_bandwidth_meV": null, "mean_spins_with_what_they_induce_μB": {"Rh": 2.84}, "chief_couplings": [{"pair": "Rh–Rh", "distance_Å": 5.7, "neighbours": 4, "spins": "parallel", "J_meV": -6.79}, {"pair": "Rh–Rh", "distance_Å": 5.7, "neighbours": 8, "spins": "opposed", "J_meV": -4.84}, {"pair": "Rh–Rh", "distance_Å": 8.06, "neighbours": 6, "spins": "parallel", "J_meV": 0.48}, {"pair": "Rh–Rh", "distance_Å": 9.88, "neighbours": 8, "spins": "parallel", "J_meV": 0.06}, {"pair": "Rh–Rh", "distance_Å": 9.88, "neighbours": 16, "spins": "opposed", "J_meV": 0.01}]}, "structure": {"cell": {"a": 8.064}, "sites": [["Ba", "8c", 0.25, 0.25, 0.25], ["Mg", "4a", 0, 0, 0], ["Rh", "4b", 0.5, 0.5, 0.5], ["O", "24e", 0.2598, 0, 0]], "relaxed_in": "r²SCAN", "starting_structure": "a calculated one from the Alexandria database"}, "ground_state": {"method": "r²SCAN", "program": "dft", "energy_above_hull_meV_per_atom": 0, "magnetic_order": "antiferromagnetic"}, "notes_on_the_results": {"notes": ["In this calculation it is an insulator, with a gap of 0.33 eV. That is judged on a k-mesh, between whose points so narrow a gap may close. The moment on O (0.19 μB) counts as induced, and not as a spin.", "All of one atom's couplings add up to: Rh +14.4 meV. In such a sum each counts as positive where it favours this order. The model fades them out between 7 and 14 Å, and each sum is of the faded ones, though the chief couplings are given whole. Pairs that the crystal's symmetry relates have different couplings in this order, which no Heisenberg model on a rigid lattice would give. The couplings are therefore averaged, and then add up to: Rh +24.5 meV. In the model, parallel spins lie 44 meV per spin above this order, with the structure held.", "In the model this order is stable against every small turn, so no spiral, canting or other order lies lower. That is for the averaged couplings. With those that were calculated, a small turn lowers this order's energy markedly, so a canted state or another order may lie lower.", "In a classical Monte Carlo (UppASD) it orders at 39 K, against 95 K in mean field. Couplings that oppose this order cancel 48% of those that favour it. The Monte Carlo's figure is sensitive to errors in that share.", "Magnons, by UppASD's linear spin-wave theory without anisotropy: their band is 32 meV wide, and long waves travel at 20 km/s in the fastest direction and 4.9 in the slowest.", "Since the couplings that were calculated leave this order far from stable, neither its ordering temperatures nor its magnons count as values.", "In our tests this response put near neighbours' couplings up to about 4 meV too far in favour of the order that it started from. With couplings as weak as these, that can decide whether the order is stable, and raise its temperature and its magnons' energies and speeds.", "The remaining notes are on the crystal's structure and ground state.", "Without a U, the gap in r²SCAN of a compound with moments on an open d shell can be several times too narrow.", "The ground state leaves out spin–orbit coupling, which is strong on Rh, and can change or remove the moments, and with them the order and any gap."]}, "run_times": {"this_property": ["r²SCAN single point (20 atoms, 64 k-points, spin-polarised, light settings): 15 s on 4 vCPUs (AMD EPYC).", "r²SCAN single point with exchange couplings (20 atoms, 108 k-points, spin-polarised): 2.8 min on 16 vCPUs (AMD EPYC).", "UppASD, classical Heisenberg Monte Carlo temperature scan with the model's ground state and spin waves (2 spins and 86 couplings per cell, supercells of some thousands of spins): 29 s on 16 vCPUs (AMD EPYC).", "Together these used 54 vCPU-minutes."]}}